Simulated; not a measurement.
{"formula": "GaAsO3", "space_group": "Cm", "property": "refractive index and optical absorption", "method": {"name": "r²SCAN by independent particles, moved to HSE06's gap, without excitons, local fields, phonons or spin–orbit coupling", "program": "dft", "known_error": "In our tests on 54 crystals with direct gaps over 1.2 eV, it missed the refractive index measured below the gap by 3% on average, while Abbe numbers were about a quarter too high, and absorption near the edge was often only half the measured."}, "notes": ["The remaining notes are on the crystal's structure and ground state.", "The gap in r²SCAN is typically 20 to 30% too narrow, by our tests."], "caution": "The crystal's structure or ground state is in some doubt; see the notes after the results.", "values": {"refractive_index_at_long_wavelengths": 1.92, "electronic_permittivity": 3.69, "refractive_index_at_589_nm": 1.95, "refractive_index_at_589_nm_by_polarisation": {"at 30° from a": 1.93, "at 34° from c": 1.97, "along b": 1.97}, "birefringence_at_long_wavelengths": 0.033, "birefringence_at_589_nm": 0.038, "abbe_number": 40, "onset_of_direct_absorption_at_1_per_μm_eV": 5.54, "onset_above_band_gap_eV": 1.16, "onset_of_direct_absorption_at_10_per_μm_eV": 6.27, "direct_absorption_at_589_nm_per_μm": 0, "efficiency_of_an_ideal_solar_cell_0.5_μm_thick_by_direct_absorption_percent": 0.0}, "structure": {"cell": {"a": 5.861, "b": 5.495, "c": 3.886, "beta": 94.33}, "sites": [["Ga", "2a", 0, 0, 0], ["As", "2a", 0.3795, 0, 0.6306], ["O", "2a", 0.0774, 0, 0.4819], ["O", "4b", 0.3059, 0.2284, 0.9389]], "relaxed_in": "r²SCAN", "starting_structure": "a calculated one from the Alexandria database"}, "ground_state": {"method": "r²SCAN", "program": "dft", "energy_above_hull_meV_per_atom": 86, "magnetic_order": "none"}, "notes_on_the_results": {"notes": ["Every transition is moved up by 1.19 eV, which makes the least direct gap 5.33 eV, as in HSE06. The band gap in HSE06 is 4.38 eV, and without phonons nothing is absorbed between the two.", "The transition across r²SCAN's least direct gap, at Γ, is weak: its Kane energy 2|p|²/m is 0.02 eV, as a mean over polarisations. The first transition at that point whose mean Kane energy is 1 eV or more lies 0.26 eV higher.", "The polarisations' onsets lie close together: their spread, from where one reaches 1 per μm to where all do, is 0.02 eV.", "Up to 12 eV, the mean ε₂, smoothed by 0.1 eV, has peaks of 6.5 at 8.1 eV and 4.7 at 9.5 eV.", "The onsets share the error of HSE06's gap. In our tests on crystals other than halides to which it gave 4 to 6 eV, HSE06 missed 14 measured band gaps by 0.4 eV on average, nearly always too narrow, and 28 edges of absorption by as much, either way.", "The remaining notes are on the crystal's structure and ground state.", "The crystal's relaxation moved far from the starting structure."]}, "run_times": {"this_property": ["HSE06 single point with band energies (5 atoms, 80 k-points, bands at 5 k-points): 5 s on 16 vCPUs (AMD EPYC).", "r²SCAN single point with independent-particle optics (5 atoms, 250 k-points, 38 bands, k·p interpolation between the k-points): 26 s on 4 vCPUs (AMD EPYC).", "r²SCAN single point with independent-particle optics (5 atoms, 250 k-points, 1 k-point for the optics, 10 empty bands): 11 s on 4 vCPUs (AMD EPYC).", "Together these used 3.8 vCPU-minutes."]}}